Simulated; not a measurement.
{"formula": "C2H5NaO6P2Zn", "space_group": "P2_1/c", "property": "point defect", "of": {"defect": "Cl on O's site", "site": ["O", "4e", 0.3802, 0.5425, 0.0753]}, "method": {"name": "r²SCAN+rVV10 supercell at one k-point, searched from several starting structures in PBEsol, corrected for its size, and set against HSE06's band edges", "program": "VASP 6.6.1, with our DFT code for the band edges and the permittivity, and pydefect 0.10.1 for the correction"}, "notes": ["The remaining notes are on the crystal's structure and ground state.", "The gap in r²SCAN+rVV10 is typically 20 to 30% too narrow, by our tests."], "caution": "Some of these results are doubtful; see the notes after them.", "structure": {"cell": {"a": 5.235, "b": 16.1, "c": 9.866, "beta": 120.79}, "sites": [["Na", "4e", 0.2431, 0.1501, 0.3197], ["Zn", "4e", 0.4801, 0.6882, 0.3931], ["H", "4e", 0.0944, 0.5623, 0.5933], ["H", "4e", 0.2216, 0.6097, 0.7775], ["H", "4e", 0.2348, 0.5122, 0.9753], ["H", "4e", 0.2665, 0.1233, 0.675], ["H", "4e", 0.3825, 0.093, 0.869], ["C", "4e", 0.2525, 0.6078, 0.6759], ["C", "4e", 0.4265, 0.0842, 0.7727], ["P", "4e", 0.1563, 0.7082, 0.5811], ["P", "4e", 0.3345, 0.5231, 0.2192], ["O", "4e", 0.0152, 0.5382, 0.1723], ["O", "4e", 0.1478, 0.2355, 0.9459], ["O", "4e", 0.1476, 0.7005, 0.4231], ["O", "4e", 0.3802, 0.5425, 0.0753], ["O", "4e", 0.3987, 0.7309, 0.19], ["O", "4e", 0.4336, 0.0756, 0.1447]], "relaxed_in": "r²SCAN+rVV10", "starting_structure": "a measured one from the Crystallography Open Database"}, "values": {"host_band_gap_eV": 6.58, "stable_charges": [1, -1], "transition_levels": [{"charges": "+1/-1", "above_valence_band_eV": 3.91, "below_conduction_band_eV": 2.67}], "formation_energy_with_fermi_level_at_valence_band_top_eV": {"+1": -1.66, "0": 2.53, "-1": 6.15}, "formation_energy_with_fermi_level_in_mid_gap_eV": 1.63, "growth_for_these_energies": {"chemical_potentials_from_elements_at_0_K_eV": {"Cl": -1.9, "O": -3.25}, "in_equilibrium_with": ["the phases into which the crystal would decompose, in its place", "elemental C", "solid CH₄ from the Materials Project", "solid ZnP₂ from the Materials Project", "solid NaPO₃ from the Materials Project", "solid Zn₂P₂O₇ from the Materials Project", "solid Na₂ZnP₂O₇ from the Materials Project", "solid NaCl from the Materials Project"]}, "capture_of_a_carrier": {"charge_before": -1, "captures": "hole", "zero_phonon_line_eV": 3.63, "relaxation_energy_eV": 1.44, "mean_phonon_energy_meV": 72, "huang_rhys_factor": null, "classical_barrier_to_nonradiative_capture_eV": 0.83, "emission_peak_if_radiative_eV": 2.19, "emission_width_at_300_K_eV": 0.81}}, "ground_state": {"method": "r²SCAN+rVV10", "program": "our DFT code", "energy_above_hull_meV_per_atom": 30, "magnetic_order": "none"}, "notes_on_the_results": {"notes": ["Charges from +1 to −1 were calculated, in a supercell of 136 atoms whose images lie 9.9 Å apart. There, at one mean-value k-point, away from Γ, VASP relaxed 14 defect structures with PBEsol, and then, with r²SCAN+rVV10, the best at each charge that the defect held. A relaxation stops, often at its first step in the second functional, once it is predicted to gain under 4 meV more in the first or 8 meV in the second, and that gain is counted. One that runs out of steps may have up to 50 meV left. The size correction (after Kumagai and Oba) uses a static permittivity of 4.7 to 5.1 by axis. Of three sites it is on the one that is lowest at a charge of +1, by 0.02 and 0.24 eV in PBEsol. Its other charges were started only there, and on another site its levels may differ. Of the six sites that O has, only three were calculated.", "Aligned by the mean electrostatic potential, HSE06's valence-band top lies 0.71 eV below r²SCAN+rVV10's, and its conduction-band bottom 0.47 eV above r²SCAN+rVV10's, whose gap is 5.40 eV with the supercell's settings. Unless it is said below, a deep level stays put while those edges move, so its depth changes by that edge's shift.", "The level (+1/−1) takes more than one electron at once (negative U), and there the charge 0 lies 0.28 eV higher.", "At a charge of +1, it has 1 H at 1.98 Å and 1 P at 2.10 Å, where O had 1 H at 1.01 Å and 1 P at 1.59 Å, and lies 0.5 Å off the site, and one H atom has moved 1.0 Å away from the defect's site. At a charge of −1, it has 4 H at 2.34 to 2.78 Å, 1 Zn at 2.48 Å and 1 Na at 2.60 Å, where O had 1 H at 1.01 Å and 1 Na at 2.42 Å, and lies 2.2 Å off the site, and 2 H atoms have moved 1.2 Å off their sites.", "By these energies the crystal can't form from H₂ and O₂ at 1000 K and 1 bar (−0.71 eV for H and −1.10 eV for O), so, of the growths that its competing phases allow, the one that needs the least of those gases is taken, whether or not it is the best. These energies put the crystal 30 meV per atom above its competing phases of other formulas, which is within the functional's error, so it is taken as level with them, which narrows the chemical potentials' range or fixes them.", "At a charge of −1 the defect can capture a hole from the valence-band top, which frees 3.63 eV. The atoms then move, by 6.3 amu^½ Å in mass-weighted distance, and give 1.44 eV to phonons, so the emission peaks at 2.19 eV. Of that relaxation, 0.29 eV is the correction for the cell's size, mostly for the ions' polarisation beyond it. The motion and its forces are only those within the cell. By the forces that set off that motion, the phonons' mean energy is 72 meV, and so the Huang–Rhys factor is 20. That makes the band 0.76 eV wide at half its height in the cold, and 0.81 eV at 300 K. The two states' parabolas cross 0.83 eV up, which is the classical barrier to capture without light. Any error in HSE06's gap passes into these energies. This capture is at the level (0/−1), 3.63 eV above the valence-band top and 2.95 eV below the conduction-band bottom. That isn't among the levels above, since the state at a charge of 0 misses being stable by 0.28 eV where it comes nearest. In that state, with one unpaired electron and 42% of the atoms' spin on one P, it has 1 H at 1.82 Å, where O had 1 H at 1.01 Å, and lies 1.5 Å off the site, and 3 H atoms have moved 0.9 to 1.0 Å away from the defect's site. Stiff modes rule the phonons' mean energy, and far softer ones the atoms' motion, so that Huang–Rhys factor can't be trusted. The hole is taken from its band's edge, though by this method it first traps itself in this crystal, by 1.23 eV, which would lower the zero-phonon line by as much. In our tests in GaN, this method's emission peaks were 0.15 to 0.9 eV too low.", "With the Fermi level less than 1.66 eV above the valence-band top, or less than 0.42 eV below the conduction-band bottom, its energy is below zero, so it would form until it had pushed the Fermi level back. The supercell's shape and volume were held, and the strain around this Cl reaches its images, so the formation energies may be too high or too low.", "At a charge of −1 it has moved so far that it is really an interstitial beside a vacancy. Only the nearest neighbours are listed, so longer bonds may be left out. HSE06 often makes so wide a gap too narrow, by a few tenths of an eV or, in the widest, by over 2 eV, so levels may lie further from one edge or both than is given, and one just inside the true gap may be missed. The edges' error also passes into the formation energies of charged states, and of those with a shallow or localised carrier."], "on_the_method": {"known_error": "Twenty donors' levels were 0.15 eV from measured ones on average, but the seven deeper than 0.1 eV were 0.4 off and the worst 1.4; formation energies were 0.5 eV off for Schottky and Frenkel pairs, nearly all in halides, and a like calculation of neutral oxygen vacancies was 0.8 eV off."}}, "run_times": {"this_property": ["Our DFT code, r²SCAN single point, 2 runs (68 atoms): 12 s (12 k-points) and 19 s (56 k-points) on 16 vCPUs (AMD EPYC).", "Our DFT code, r²SCAN single point with band energies, 4 runs (68 atoms): from 13 s (12 k-points, bands at 10 k-points) to 31 s (30 k-points, bands at 4 k-points) on 16 vCPUs, summing to 86 s.", "Our DFT code, HSE06 single point (68 atoms, 8 k-points): 3.2 min on 32 vCPUs (Intel Xeon).", "Our DFT code, r²SCAN DFPT Γ-point phonons, permittivity and Born charges with their ground state (68 atoms, 12 k-points, further k-points of its own for the field's response): 5.5 min on 16 vCPUs (Intel Xeon).", "pydefect, finite-size charge corrections, 14 runs: 2 to 4 s each on 4 vCPUs (AMD EPYC), summing to 40 s.", "Its runs, timed or not, include those on the perfect crystal, and any on an element, but not those behind its hull of competing phases."]}}